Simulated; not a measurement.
{"formula": "ZnTe", "space_group": "F-43m", "property": "vacancy", "of": {"defect": "Zn vacancy", "charge": 0}, "method": {"name": "r²SCAN+rVV10 supercell, relaxed in a fixed cell", "program": "dft", "known_error": "In 25 pure metals the vacancy's energy was 0.3 eV from the measured one on average and up to 1.1 eV off, and five vacancies other than O's in compounds with a gap were 0.2 to 1.1 eV too low; no alloy or metallic compound was checked, and of magnetic compounds only two oxides, whose O vacancies were 0.3 and 0.9 eV too high."}, "notes": ["It is in a supercell of 64 atoms that repeats every 12.2 Å.", "In the compound the chemical potential of Zn is at most its element's, and wherever it is lower, the vacancy costs less by as much.", "A hybrid might put the form with bonded anions lowest, since a functional without exact exchange favours holes that are spread out. HSE with 34.5% exact exchange and spin–orbit coupling puts the Te–Te pair of CdTe's Cd vacancy 0.52 eV under the tetrahedral form (Kavanagh et al., arXiv:2103.00984).", "This functional tends to spread holes that may really be localised, with a distortion and a deep level, and no starting structure was made to localise a single one.", "Only the neutral defect was calculated, though in a crystal with a gap a charged one may cost less.", "The values leave out spin–orbit coupling.", "The remaining notes are on the crystal's structure and ground state.", "The gap in r²SCAN+rVV10 is typically 20 to 30% too narrow, by our tests.", "With spin–orbit coupling a gap in r²SCAN+rVV10 is usually too narrow, so it needn't be nearer the real one than the gap without."], "caution": "Some of these results are doubtful; see the notes after them.", "values": {"formation_energy_with_its_atom_put_in_its_element_eV": 2.51, "the_same_with_no_atom_moved_eV": 2.78, "element_as": "hcp Zn (space group P6_3/mmc)", "change_of_net_moment_muB": 0.0}, "structure": {"cell": {"a": 6.082}, "sites": [["Zn", "4a", 0, 0, 0], ["Te", "4c", 0.25, 0.25, 0.25]], "relaxed_in": "r²SCAN+rVV10", "starting_structure": "a measured one from the Crystallography Open Database"}, "ground_state": {"method": "r²SCAN+rVV10", "program": "dft", "energy_above_hull_meV_per_atom": 0, "magnetic_order": "none"}, "notes_on_the_results": {"notes": ["The energy with no atom moved is rough, since it adds the gain by relaxing as found on the relaxation's coarser k-points.", "Relaxing moves the nearest atoms: 4 Te by 0.18 Å inwards.", "The crystal's gap in r²SCAN+rVV10 is 1.84 eV, and the vacancy leaves 2.0 holes in the valence band or near it. Electrons or holes crowd the band of so small a cell, and an estimate of that, 0.09 eV, has been taken off the energy.", "The final run's finer k-points raised the vacancy's energy by 0.11 eV, which is included. A learned potential (PET-OMat) gave DFT its first guess, and found no other low minimum by pushing the atoms around this vacancy. A further starting structure for DFT had a new bond between two of the vacancy's anions. That gave no clearly lower form. Also relaxed: the same site from a starting structure with bonded anions, 0.66 eV higher (its largest move is Te's 0.70 Å and its shortest new contact is Te–Te at 2.90 Å)."]}, "run_times": {"this_property": ["The learned potential PET-OMat, relaxations of a supercell with a vacancy (63 atoms, 1 defect position): 33 s on 16 vCPUs (AMD EPYC).", "r²SCAN+rVV10 relaxation in a fixed cell, 3 runs (4 k-points): from 22 s (63 atoms, 4 steps) to 36 s (63 atoms, 5 steps) on 16 vCPUs (AMD EPYC), summing to 83 s.", "r²SCAN+rVV10 single point, 5 runs (63 atoms): from 34 s to 49 s (both of those: 4 k-points, spin-polarised) on 16 vCPUs (AMD EPYC), summing to 3.4 min.", "r²SCAN+rVV10 single point, 3 runs: from 4 s (2 atoms, 128 k-points) to 39 s (63 atoms, 4 k-points) on 4 vCPUs (AMD EPYC), summing to 48 s.", "Together these used 88 vCPU-minutes.", "Its runs, timed or not, include those on the perfect crystal, but not any shared ones behind its element's energy."]}}